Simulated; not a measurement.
{"material": "amorphous SiO₂/largely crystalline HfO₂ with an oxide layer of W, at 3.6×10¹⁴ cations/cm²", "family": "thinner and thicker dipole layers between amorphous silica and largely crystalline hafnia", "design": {"dopant": "W", "codopant": null, "share": 50, "cations": 4}, "added_cations_1e14_per_cm2": {"W": 3.63}, "method": "Learned potentials made this structure. NEP89 quenched the two films, and PET-MAD relaxed them, and then, with every mass set to 25 u, melted the middle of the stack at 5000 K, held it at 3200 K for 4.5 ps, cooled it to 1400 K in 9 ps and then to 100 K, and relaxed it. r²SCAN at 500 eV (PAW, Γ point, dipole correction) then relaxed it for up to 12 steps, towards 0.12 eV/Å. Atoms tagged 0 stayed where the potentials put them, and those tagged 2 moved as one body. The undoped stacks' and crystalline oxides' values were calculated beforehand in the DFT code, with the same PAW files. A threshold shift is the vacuum step of a blank, which is the same stack with a layer of HfO₂, less this stack's. The blank's layer has as many cations as this one. What HSE06 adds to the blank is taken from a blank with eight. No cell was tested for whether bonds still join the silica to the hafnia.", "check_against_measurements": "At this dose the method failed its check. With La, Al and Y, mean shifts from the blank were 0.165 V off, where predicting no shift gives 0.166, though the three came out in the measured order. From the stack with no layer, which wasn't the check's zero, they were 0.05 V off. The measured values were interpolated or scaled from other doses, and the other elements and quantities are unchecked at this one. No measured shift was compared for W.", "limits": "There is no silicon channel, gate metal or fixed charge, and the layer was put at the interface by hand. The potentials have no explicit long-range electrostatics. PET-MAD's energies favour large dipoles more than r²SCAN's do, so it probably exaggerates differences between layers. The slab's free faces can set its gap. The melt's height is fixed by an assumed volume for each oxide, which the added thickness mostly repeats.", "note": "This is one small glass. Its step scatters from glass to glass by 0.6 to 1.2 V, depending on the layer, so only the mean of many is a prediction. A state's shares are as the DFT code divides it among the atoms, and another division would give other shares.", "zero_of_the_shifts": "The blank only adds HfO₂ to HfO₂, which should shift nothing, yet its vacuum step lies 0.21 ± 0.05 V from that of the stack with no layer, for an unknown cause. So the zero of these shifts is unsure by about that much, and those from the blank were mostly more negative than the measured ones. This layer's mean shift is negative from the blank and positive from the stack with no layer, so the calculation doesn't show which way it moves a threshold.", "threshold_shift_of_all_cells_V": {"mean": -0.189, "standard_error": 0.075, "cells": 126, "mean_from_the_stack_with_no_layer": 0.023}, "r2SCAN": {"vacuum_step_hafnia_less_silica_eV": -0.463, "slab_gap_eV": 2.444, "highest_filled_state_shares": {"Si": 0.0, "O": 0.96, "Hf": 0.04, "W": 0.0}, "lowest_empty_state_shares": {"Si": 0.0, "O": 0.39, "Hf": 0.04, "W": 0.56}, "threshold_shift_V": -0.981, "largest_force_left_eV_per_angstrom": 0.094, "dopants": {"W": {"effective_coordination_number": 4.27, "oxygen_bond_angstrom": 1.805, "share_of_its_oxygens_on_Si": 0.24, "share_of_its_oxygens_on_Hf": 0.59}}, "Si_O_Si_bridges": 42, "oxygens_on_one_Si": 12, "O_O_bonds": 0}, "structure_from_the_learned_potentials": {"cell_angstrom": [10.5, 10.5, 29.0], "elements": "Si O O O O O O Si O Si O O Si O Si Si O O O O O O O Si O Si Si Si O Si O O Si O Si O O O Si Si O O O O O O Si Si O O O O O O Si Si O O O O O Si Si O O O O Si O Si O Si Hf O O Hf O O Hf Hf Hf O O Hf O O Hf O O O O O O Hf Hf O O Hf O O O O O O O O Hf O O Hf O O Hf Hf O O Hf O O O O O O Hf O Hf O O O Hf O O O Hf Hf Hf Hf O O O O O Hf Hf O O O W O W W O O W O O O O O O", "tags": "1110101010101110100110010101011000111110100101100001110011010011010000012111122211122211212122121112111211122212212212112221211112122121212122221111111111111111", "positions_angstrom": [[3.356, 1.66, 17.2], [2.071, 1.551, 12.171], [0.322, 5.444, 14.845], [4.388, 4.452, 6.308], [2.575, 7.475, 11.506], [7.135, 4.186, 6.24], [4.724, 1.715, 11.991], [8.097, 5.47, 6.616], [6.365, 10.347, 12.368], [2.338, 1.19, 6.052], [6.371, 1.257, 10.033], [5.652, 2.505, 7.685], [5.697, 6.27, 9.325], [7.178, 6.402, 10.093], [8.489, 3.371, 11.859], [0.326, 8.301, 8.677], [9.939, 7.206, 12.509], [5.387, 7.601, 8.285], [7.51, 8.94, 7.218], [7.488, 2.141, 12.213], [3.575, 5.722, 12.986], [2.685, 3.723, 8.02], [7.8, 0.941, 7.809], [0.561, 4.132, 10.644], [9.202, 10.196, 5.663], [6.26, 1.256, 11.63], [0.176, 9.542, 5.994], [3.16, 5.982, 11.434], [9.549, 5.746, 5.915], [3.386, 1.123, 11.294], [10.0, 5.32, 10.214], [5.148, 8.707, 6.023], [6.307, 1.23, 8.457], [0.181, 9.492, 7.609], [2.129, 8.898, 10.934], [1.885, 2.418, 17.264], [9.763, 8.176, 9.899], [4.438, 6.031, 10.375], [8.399, 5.308, 9.768], [5.132, 10.328, 6.28], [8.219, 4.438, 13.027], [1.743, 5.409, 6.08], [5.978, 4.854, 8.521], [1.972, 4.886, 11.074], [0.517, 6.892, 7.887], [3.33, 1.785, 9.827], [4.297, 5.471, 14.402], [0.481, 6.482, 6.313], [0.49, 7.967, 5.527], [2.345, 2.781, 5.594], [3.814, 0.568, 5.734], [1.569, 5.46, 17.522], [1.757, 8.696, 9.381], [10.14, 3.273, 11.755], [2.765, 4.144, 6.45], [6.256, 7.944, 6.955], [7.917, 3.908, 10.444], [5.689, 4.794, 13.922], [8.501, 5.274, 8.191], [3.282, 10.013, 11.177], [6.557, 0.323, 5.617], [7.849, 10.387, 6.548], [7.272, 4.697, 14.294], [0.757, 9.366, 11.719], [1.267, 0.123, 5.422], [0.967, 2.922, 9.612], [5.297, 0.058, 7.905], [2.272, 2.344, 8.765], [1.971, 1.234, 7.635], [5.749, 4.013, 7.131], [7.004, 6.656, 6.336], [9.853, 8.489, 11.521], [10.025, 2.156, 23.142], [4.826, 7.768, 19.268], [4.82, 10.391, 19.357], [0.904, 4.087, 16.094], [0.652, 9.462, 17.428], [3.627, 3.905, 23.569], [2.185, 7.404, 22.047], [4.776, 5.653, 23.135], [1.278, 2.057, 19.384], [7.159, 0.498, 19.995], [9.722, 4.672, 19.335], [10.023, 5.656, 23.151], [6.025, 5.654, 21.55], [6.067, 0.403, 23.517], [8.707, 3.288, 18.46], [8.933, 7.666, 16.475], [8.876, 7.407, 23.578], [9.661, 3.624, 16.771], [8.879, 0.412, 23.577], [9.197, 9.089, 14.361], [8.876, 3.904, 23.573], [4.774, 9.151, 23.141], [6.477, 9.143, 19.285], [0.775, 9.149, 21.566], [6.931, 3.838, 19.73], [6.369, 1.866, 15.918], [2.963, 8.05, 17.28], [0.818, 3.907, 23.516], [7.283, 7.37, 19.941], [1.1, 8.01, 15.193], [1.89, 3.904, 19.924], [3.303, 9.152, 21.753], [3.58, 9.105, 14.779], [1.43, 0.18, 14.841], [0.902, 5.69, 19.502], [8.554, 2.157, 21.754], [0.819, 0.406, 23.516], [7.44, 7.406, 22.044], [6.662, 8.35, 14.178], [3.627, 7.404, 23.568], [10.026, 9.155, 23.153], [3.462, 6.055, 17.135], [8.553, 9.158, 21.766], [3.299, 5.654, 21.752], [6.702, 7.355, 16.162], [0.782, 2.155, 21.56], [2.169, 7.403, 19.886], [8.549, 9.568, 18.591], [0.773, 5.659, 21.564], [3.306, 2.153, 21.759], [6.068, 3.911, 23.516], [5.771, 1.845, 19.514], [3.628, 0.402, 23.572], [5.998, 5.852, 19.392], [6.929, 2.028, 17.779], [4.391, 1.91, 15.965], [3.237, 4.783, 15.472], [7.441, 0.407, 22.049], [10.127, 7.296, 19.082], [8.552, 5.657, 21.763], [6.067, 7.4, 23.512], [9.827, 7.047, 14.485], [7.438, 3.907, 22.044], [3.237, 9.075, 19.171], [4.774, 2.154, 23.148], [9.907, 1.854, 18.988], [6.028, 2.16, 21.565], [4.796, 6.642, 15.498], [0.817, 7.406, 23.525], [6.028, 9.15, 21.559], [2.189, 3.904, 22.043], [2.19, 0.403, 22.045], [2.125, 0.319, 19.883], [4.039, 2.208, 18.558], [8.538, 9.334, 11.901], [0.878, 1.322, 13.582], [4.3, 5.165, 18.58], [7.666, 9.665, 13.608], [9.726, 8.515, 17.886], [6.723, 5.982, 17.543], [1.006, 2.836, 14.454], [2.283, 9.194, 15.868], [9.716, 1.003, 13.285], [3.024, 0.036, 17.215], [7.261, 0.497, 14.83], [6.373, 8.907, 17.252], [7.252, 3.463, 15.326], [7.896, 6.096, 14.838]]}, "structure_after_r2SCAN": {"cell_angstrom": [10.5, 10.5, 29.0], "elements": "Si O O O O O O Si O Si O O Si O Si Si O O O O O O O Si O Si Si Si O Si O O Si O Si O O O Si Si O O O O O O Si Si O O O O O O Si Si O O O O O Si Si O O O O Si O Si O Si Hf O O Hf O O Hf Hf Hf O O Hf O O Hf O O O O O O Hf Hf O O Hf O O O O O O O O Hf O O Hf O O Hf Hf O O Hf O O O O O O Hf O Hf O O O Hf O O O Hf Hf Hf Hf O O O O O Hf Hf O O O W O W W O O W O O O O O O", "tags": "1110101010101110100110010101011000111110100101100001110011010011010000012111122211122211212122121112111211122212212212112221211112122121212122221111111111111111", "positions_angstrom": [[3.533, 1.649, 17.146], [2.123, 1.502, 12.122], [0.467, 5.426, 14.814], [4.388, 4.452, 6.308], [2.623, 7.469, 11.502], [7.135, 4.186, 6.24], [4.77, 1.676, 11.967], [8.097, 5.47, 6.616], [6.432, 10.328, 12.413], [2.338, 1.19, 6.052], [6.401, 1.202, 10.032], [5.652, 2.505, 7.685], [5.709, 6.268, 9.33], [7.193, 6.375, 10.099], [8.526, 3.344, 11.805], [0.326, 8.301, 8.677], [10.022, 7.192, 12.471], [5.387, 7.601, 8.285], [7.51, 8.94, 7.218], [7.547, 2.11, 12.186], [3.659, 5.716, 12.986], [2.685, 3.723, 8.02], [7.8, 0.941, 7.809], [0.589, 4.134, 10.648], [9.202, 10.196, 5.663], [6.312, 1.209, 11.637], [0.176, 9.542, 5.994], [3.198, 5.972, 11.449], [9.549, 5.746, 5.915], [3.441, 1.096, 11.25], [10.02, 5.309, 10.206], [5.148, 8.707, 6.023], [6.307, 1.23, 8.457], [0.181, 9.492, 7.609], [2.18, 8.88, 10.9], [2.068, 2.413, 17.205], [9.775, 8.176, 9.894], [4.459, 6.015, 10.373], [8.416, 5.288, 9.766], [5.132, 10.328, 6.28], [8.248, 4.468, 12.91], [1.743, 5.409, 6.08], [5.978, 4.854, 8.521], [1.999, 4.882, 11.091], [0.517, 6.892, 7.887], [3.364, 1.798, 9.801], [4.406, 5.462, 14.394], [0.481, 6.482, 6.313], [0.49, 7.967, 5.527], [2.345, 2.781, 5.594], [3.814, 0.568, 5.734], [1.744, 5.433, 17.503], [1.778, 8.663, 9.355], [10.176, 3.258, 11.74], [2.765, 4.144, 6.45], [6.256, 7.944, 6.955], [7.957, 3.851, 10.375], [5.795, 4.792, 13.907], [8.501, 5.274, 8.191], [3.35, 9.988, 11.094], [6.557, 0.323, 5.617], [7.849, 10.387, 6.548], [7.386, 4.697, 14.238], [0.818, 9.363, 11.684], [1.267, 0.123, 5.422], [0.982, 2.918, 9.615], [5.297, 0.058, 7.905], [2.272, 2.344, 8.765], [1.971, 1.234, 7.635], [5.749, 4.013, 7.131], [7.004, 6.656, 6.336], [9.91, 8.489, 11.512], [10.224, 2.112, 23.108], [5.014, 7.717, 19.236], [5.012, 10.35, 19.31], [1.079, 4.076, 16.076], [0.794, 9.495, 17.324], [3.826, 3.861, 23.535], [2.384, 7.36, 22.013], [4.974, 5.61, 23.101], [1.5, 2.028, 19.359], [7.346, 0.468, 19.952], [9.874, 4.685, 19.293], [10.222, 5.612, 23.117], [6.224, 5.61, 21.516], [6.266, 0.359, 23.482], [8.902, 3.267, 18.429], [9.092, 7.644, 16.418], [9.074, 7.363, 23.544], [9.836, 3.599, 16.731], [9.078, 0.368, 23.543], [9.349, 9.079, 14.317], [9.075, 3.86, 23.538], [4.973, 9.107, 23.107], [6.67, 9.099, 19.263], [0.974, 9.105, 21.532], [7.13, 3.8, 19.709], [6.544, 1.872, 15.896], [3.112, 8.036, 17.259], [1.017, 3.863, 23.481], [7.479, 7.326, 19.898], [1.263, 7.983, 15.159], [2.075, 3.878, 19.888], [3.502, 9.108, 21.719], [3.729, 9.068, 14.739], [1.579, 0.155, 14.804], [1.069, 5.66, 19.478], [8.753, 2.113, 21.719], [1.018, 0.362, 23.481], [7.639, 7.362, 22.01], [6.802, 8.324, 14.182], [3.826, 7.36, 23.534], [10.225, 9.111, 23.118], [3.626, 6.034, 17.139], [8.752, 9.114, 21.732], [3.498, 5.61, 21.718], [6.868, 7.302, 16.145], [0.98, 2.111, 21.526], [2.364, 7.35, 19.847], [8.723, 9.543, 18.548], [0.972, 5.615, 21.53], [3.504, 2.109, 21.725], [6.267, 3.867, 23.482], [5.957, 1.802, 19.487], [3.826, 0.358, 23.538], [6.196, 5.802, 19.36], [7.106, 2.034, 17.742], [4.571, 1.919, 15.918], [3.368, 4.762, 15.465], [7.64, 0.363, 22.015], [10.356, 7.301, 18.992], [8.751, 5.613, 21.728], [6.266, 7.356, 23.477], [9.981, 7.02, 14.453], [7.637, 3.863, 22.01], [3.432, 9.033, 19.173], [4.973, 2.11, 23.114], [10.133, 1.862, 18.944], [6.227, 2.116, 21.531], [4.932, 6.616, 15.495], [1.016, 7.362, 23.491], [6.227, 9.106, 21.524], [2.388, 3.86, 22.009], [2.389, 0.359, 22.011], [2.322, 0.269, 19.845], [4.205, 2.152, 18.526], [8.608, 9.351, 11.882], [0.986, 1.308, 13.576], [4.496, 5.125, 18.545], [7.793, 9.65, 13.618], [9.898, 8.514, 17.811], [6.926, 5.916, 17.506], [1.145, 2.834, 14.415], [2.445, 9.167, 15.846], [9.823, 1.002, 13.294], [3.193, 0.03, 17.133], [7.437, 0.468, 14.861], [6.543, 8.848, 17.232], [7.425, 3.444, 15.243], [8.045, 6.069, 14.794]]}, "run_times": ["melt and quench of 2 cells with the learned potential PET-MAD, 64 runs (160 atoms): 2,167 to 4,503 s each on 4 vCPUs (AMD EPYC, Intel Xeon).", "r²SCAN relaxation, 128 runs (160 atoms): 120 to 863 s each on 16 vCPUs (AMD EPYC, Intel Xeon).", "HSE06 single point, 4 runs (160 atoms): 440 to 1,287 s each on 16 vCPUs (AMD EPYC, Intel Xeon)."]}